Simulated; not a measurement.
{"title": "A matched pair for the selective deposition of HfO₂: Hf(MeCp)₂Me(OMe), with AcOH as the inhibitor, on Ru(0001) and on HfO₂", "precursor": "Hf(MeCp)₂Me(OMe) [methoxo(methyl)bis(methylcyclopentadienyl)hafnium]", "inhibitor": "AcOH [acetic acid]", "co-reactant": "H₂O [water]", "series": ["Selective deposition: each precursor, after AcOH [acetic acid], on two surfaces. The first is bare Ru(0001), and the second is amorphous HfO₂ with 6.7 OH per nm²", "Selective deposition: Hf(MeCp)₂Me(OMe) [methoxo(methyl)bis(methylcyclopentadienyl)hafnium], after each inhibitor, on two surfaces. The first is bare Ru(0001), and the second is amorphous HfO₂ with 6.7 OH per nm²"], "method": "Plane-wave PAW DFT, on periodic slabs. Learned potentials quenched any glass and proposed the poses and paths, and r²SCAN+rVV10 refined the lowest, so it gives the structures, bond lengths and charges. The other functionals' energies are single points on those structures, with hybrids only where the slab has a gap. A lower pose or path may exist, and only a few sorts of first reaction were searched. On a layer those were up to three sorts at what is left of the surface, and one attack on the inhibitor.", "known_errors": "Such calculations failed our test of whether they predict a measured selectivity. A kinetic rule, which we fixed beforehand, turned their energies into a call of growth on one surface, on the other, or with no selectivity. It was right for 22 of 50 published cases (44%), where always saying “no selectivity” is right for 25. Of the 25 selective cases it got 6 and had 3 backwards, and it called 9 of the other 25 selective. Where all the functionals agreed it was right for 19 of 38. On 24 further cases it got 11, as does that same guess. This tests the slabs, the energies and that rule together, and says nothing of any one energy's accuracy. The simpler comparisons of rates that are given here weren't tested themselves, and neither they nor the methods' agreement should be read as a forecast of whether or where a film grows. Each surface is one small, ideal patch, which is taken to stay as it is. A rate is that of the most reactive site that was found, however scarce, so a face with few such sites can seem as reactive as one with many. Steps, grain boundaries, dirt, later reactions, the precursor's decomposition in the gas and the growth of nuclei are left out, so a ratio of first steps' rates isn't a film's selectivity. This method's transition states missed our check against measurements: r²SCAN+rVV10 put 18 of 19, mostly of small molecules on silicon and metals, lower against the gas than experiments do, and was off by 0.38 eV on average (76% of their mean size, or 3.7 decades in a rate at 250 °C), and rev-vdW-DF2 by 0.30 eV (59%). A second check judged r²SCAN+rVV10's mean errors by pass marks that we fixed beforehand. Its measurements are mostly of small molecules, and its desorptions mostly of weakly bound ones, near 200 K. The 55 free-energy barriers to desorption from metals were 22% off, mostly too high, which passes, but is no better than guessing one value for all (rev-vdW-DF2 was 30% off, mostly too low, and misses). Without Au and Ag r²SCAN+rVV10's error is 32%, which would miss. The 31 on bare oxides and graphite were 18% off, which passes (rev-vdW-DF2 was 29% off, and misses). The 20 prefactors of desorption were 1.5 decades off, mostly too high, which only just passes, but is no better than guessing one value for all. The 16 free-energy barriers to a first reaction on metals were 26% off, mostly too low, which misses (rev-vdW-DF2 was 26% off, mostly too low, and misses). The 14 free-energy barriers to a layer's decomposition on metals were 51% off, mostly too high, which misses, and is no better than guessing one value for all (rev-vdW-DF2 was 50% off, and misses). The worst was four times too high, in a perfect layer that left its fragments no free site, and 3 more layers gave no value. The 10 chances that a precursor reacts at a collision were 4.2 decades off, too high in 8, which misses, and is no better than guessing one value for all (rev-vdW-DF2 was 4.0 decades off, too high in 8, and misses). About half of those references are our estimates from the dose that saturates a face, whereas the calculation is for its best site. The 12 chances that H₂ or CH₄ reacts at a collision with a metal were 1.6 decades off, too high in 12, which passes (rev-vdW-DF2 was 1.0 decades off, too high in 10, and passes). The 43 full layers' densities were 27% off, which misses. On metals the outcome was right for 42 of 43 molecules that react on heating, and 18 of 27 that leave whole, which misses. Another 5 of its slowest cases hadn't ended. No rate was checked for a precursor of Mo, Ru or Hf, on a native oxide, or for any precursor on a layer.", "definitions": "Energies are electronic ones, in eV, with no zero-point term. A binding energy, a top and a reaction energy count from the surface and the molecule apart, and are negative where they lie lower. A reaction's top is its highest saddle, or what stands in for one, and its products may lie higher still. Its barrier is that top above the whole molecule's bound state, as it's given. No barrier was searched between that state and the gas or a path's start, so the desorption barrier is taken as the binding's size. A reaction's values are those of the site where its path was followed, and its product may lie lower at another. A table of the fastest reaction's rates takes each method's own fastest at each temperature. But on a layer each reaction's way in from the gas was followed too, and gives the top where it's the harder step. A layer's loss counts from the intact layer, with any co-reactant apart. It's that of one of the better-held molecules, so a weaker one may go sooner, and the last ones later. A method that has no value for it is given r²SCAN+rVV10's in the fates. Those and the uptakes are a freshly dosed layer's, before any co-reactant. A star marks what is bound to the surface, and ·H a molecule or ligand that has taken up a hydrogen.", "rates": {"about": "Rates are by transition-state theory, from each named method's energies on r²SCAN+rVV10's structures, with a value for each temperature. The spread is the range of the methods' logarithms. rev-vdW-DF2 and optB88-vdW are close kin, so their agreement shows little. Gases are ideal, with their translation, rigid rotation, symmetry number and spin. Calculated vibrations are r²SCAN+rVV10's harmonic ones, of the whole molecule and of the surface's light atoms that it engages. A small imaginary one counts as real, and any under 50 cm⁻¹ is raised to that. Estimated vibrations come from a rule of ours, which turns a gas's rigid motions into soft vibrations and is fitted to calculated ones, so their prefactors are only typical ones. On 919 calculated states, most of them outside that fit, it misses the free energy's thermal part by 12% on average (about 13-fold in a rate at 280 °C), and by far more with bulky ligands, so it's shifted to match a like calculated state where there is one. For a bulky precursor that is bonded or reacting on an insulator's layer, that shift instead comes from fits of ours to how tightly its structure is held, made on about 4,000 calculated states. With each face left out in turn, they miss those states' thermal part by 5% on average (about threefold in a rate at 250 °C). They're less sure in the most crowded states, and at a top that is no saddle. On a conductor's layer the same fits are used, and are less sure, since they were made on insulators. They're corrected there by half of their mean miss on the clean face, for that precursor or else for others. Every site is taken to cover 0.2 nm², to match the calculated one, to ignore its neighbours and to trap each molecule that strikes it while it's empty. Desorption follows from that by detailed balance. “At once” marks a constant over kT/h, about 10¹³ s⁻¹, where this theory fails and no spread is given. A reaction's rate is how fast an unreacted site is converted for good, if that were its only reaction. A product can fall back until its by-product leaves, or until a further step uses it up, which is assumed to take a second. Only the time that a site spends unreacted is counted, so a rate can exceed that step's. A reaction with no barrier, whose product lies below the bound molecule, is taken straight from the gas, with no wait as that molecule, so its rate is an upper limit. A layer's group that leaves as a molecule counts as lost only once it's in the gas. An H atom that splits off an arriving molecule on a metal is assumed not to return. The rate includes the wait for a molecule, so it can't exceed the collisions, and methods that all reach that limit may still differ on the barrier. Tunnelling, other conformers and a weakly bound molecule's free gliding are left out, so the spread isn't the whole error. These are single steps on an ideal face, and not rates of growth.", "celsius": [150, 250, 350], "pressures_Pa": {"precursor": 10, "inhibitor": 100, "co-reactant": 100}}, "surfaces": {"Ru(0001)": {"is": "bare Ru(0001)", "work_function_eV": {"r²SCAN+rVV10": 5.15}}, "HfO₂": {"is": "amorphous HfO₂ with 6.7 OH per nm²", "note": "This is one patch of 1.2 nm² of one glass, whose sites differ from each other and from other patches'.", "slab's_band_edges_from_the_vacuum_eV": {"r²SCAN+rVV10": {"highest_filled": -5.69, "lowest_empty": -1.4}, "HSE06-D3(BJ)": {"highest_filled": -6.39, "lowest_empty": -1.07}}}}, "precursor_on_the_clean_surfaces": {"Ru(0001)": {"cell": "1.01 nm², 64 atoms before the gas, 3×3 k-points and 540 eV", "doubts": ["Some of these results are doubtful; see the notes after them."], "whole_molecule": {"held_by": "2 bonds between its Hf and the face's Ru, 4 bonds between its C and the face's Ru, 1 bond between its H and the face's Ru and 1 bond between its O and the face's Ru", "shortest_distances_Å": {"its Hf to the face's Ru": 2.86, "its C to the face's Ru": 2.14, "its H to the face's Ru": 1.84}, "its_most_stretched_bond": "Hf–C, by 27%", "bader_charge_of_the_bound_molecule_e": -0.1, "binding_energy_eV": {"r²SCAN+rVV10": -2.46, "rev-vdW-DF2": -1.85, "optB88-vdW": -1.74, "spread": "0.72 eV (29%)"}, "vibrations": "calculated", "desorption": {"log10_prefactor_per_second_at_250_C": 21.5, "log10_rate_constant_per_second": {"r²SCAN+rVV10": [-8.8, -3.0, 1.0], "rev-vdW-DF2": [-1.5, 2.9, 5.9], "optB88-vdW": [-0.1, 4.0, 6.8], "spread": [8.7, 7.0, 5.8]}}}, "fastest_reaction_by_r²SCAN+rVV10_at_250_C": {"equation": "Hf(MeCp)₂Me(OMe) → C₁₄H₁₉HfO* + H*, by C–H scission", "doubts": ["Some of these results are doubtful; see the notes after them."], "sort": "scission of one of its C–H bonds", "lengths_at_its_top_Å": {"C–H, parting": 1.51}, "bader_charge_of_the_gas's_atoms_at_its_end_e": -0.52, "reaction_energy_eV": {"r²SCAN+rVV10": -3.2, "rev-vdW-DF2": -2.58, "optB88-vdW": -2.44, "spread": "0.76 eV (24%)"}, "vibrations": "calculated", "log10_prefactor_per_second_at_250_C": 13.2, "notes_on_the_results": {"doubts": ["On its path the molecule comes near its periodic image, so the values include that contact."]}}, "other_reactions": [{"equation": "Hf(MeCp)₂Me(OMe) → Hf(MeCp)₂(OMe)* + Me*", "no_result": "DFT followed it, but its top, its product or its rate was unsound, so its values are left out. As calculated it wasn't clearly faster than those that are given, though it might be."}], "notes_on_the_results": {"doubts": ["The bound molecule comes within 2.8 Å of its periodic image, so its energy includes that contact.", "The bound molecule has a bond far longer than in the gas (Hf–C, by 27%), so it's only loosely called whole."]}}}, "inhibitor_on_the_clean_surfaces": {"Ru(0001)": {"cell": "1.01 nm², 64 atoms before the gas, 3×3 k-points and 540 eV", "whole_molecule": {"held_by": "1 bond between its O and the face's Ru", "shortest_distances_Å": {"its O to the face's Ru": 2.15}, "its_most_stretched_bond": "O–H, by 4%", "bader_charge_of_the_bound_molecule_e": -0.04, "binding_energy_eV": {"r²SCAN+rVV10": -1.11, "rev-vdW-DF2": -0.92, "optB88-vdW": -0.95, "spread": "0.19 eV (17%)"}, "vibrations": "calculated", "desorption": {"log10_prefactor_per_second_at_250_C": 16.7, "log10_rate_constant_per_second": {"r²SCAN+rVV10": [4.2, 6.6, 8.2], "rev-vdW-DF2": [6.4, 8.4, 9.7], "optB88-vdW": [6.1, 8.1, 9.5], "spread": [2.2, 1.8, 1.5]}}}, "fastest_reaction_by_r²SCAN+rVV10_at_250_C": {"equation": "AcOH → OAc* + H*, by O–H scission", "doubts": ["Some of these results are doubtful; see the notes after them."], "sort": "scission of its O–H bond", "lengths_at_its_top_Å": {"O–H, parting": 1.25}, "bader_charge_of_the_gas's_atoms_at_its_end_e": -0.89, "reaction_energy_eV": {"r²SCAN+rVV10": -2.26, "rev-vdW-DF2": -1.93, "optB88-vdW": -1.94, "spread": "0.33 eV (15%)"}, "vibrations": "calculated and estimated", "log10_prefactor_per_second_at_250_C": 12.8, "notes_on_the_results": {"doubts": ["Its reaction energy is that of a lower form of the product, to which no way was calculated."]}}, "other_reactions": [{"equation": "AcOH → C₂H₃O₂* + H*, by C–H scission", "doubts": ["Some of these results are doubtful; see the notes after them."], "r²SCAN+rVV10": {"reaction_energy_eV": -1.68}, "notes_on_the_results": {"doubts": ["Its reaction energy is that of a lower form of the product, to which no way was calculated."]}}]}, "HfO₂": {"cell": "1.19 nm², 105 atoms before the gas, 1×1 k-points and 540 eV", "whole_molecule": {"held_by": "1 bond between its O and the face's Hf and 1 hydrogen bond between its H and the face's O", "shortest_distances_Å": {"its O to the face's Hf": 2.34, "its H to the face's O": 1.51}, "its_most_stretched_bond": "O–H, by 7%", "bader_charge_of_the_bound_molecule_e": -0.03, "binding_energy_eV": {"r²SCAN+rVV10": -1.33, "rev-vdW-DF2": -1.14, "optB88-vdW": -1.29, "HSE06-D3(BJ)": -1.31, "ωB97M-V": -1.31, "spread": "0.19 eV (14%)"}, "vibrations": "calculated", "desorption": {"log10_prefactor_per_second_at_250_C": 17.5, "log10_rate_constant_per_second": {"r²SCAN+rVV10": [2.5, 7.3], "rev-vdW-DF2": [4.8, 7.2, 8.9], "optB88-vdW": [3.0, 5.8, 7.7], "HSE06-D3(BJ)": [2.8, 5.6, 7.5], "ωB97M-V": [2.7, 5.6, 7.5]}}}, "fastest_reaction_by_r²SCAN+rVV10_at_250_C": {"equation": "OH* + AcOH → OAc* + H₂O", "sort": "condensation of its O–H with the face's O–H group", "lengths_at_its_top_Å": {"O–H, parting": 1.2, "H–O, forming": 1.23, "Hf–O, forming": 2.49}, "reaction_energy_with_the_by_product_in_the_gas_eV": {"r²SCAN+rVV10": -0.66, "rev-vdW-DF2": -0.55, "optB88-vdW": -0.63, "HSE06-D3(BJ)": -0.63, "ωB97M-V": -0.67, "spread": "0.12 eV (18%)"}, "desorption_barrier_of_the_by_product_eV": {"r²SCAN+rVV10": 0.53, "rev-vdW-DF2": 0.41, "optB88-vdW": 0.46, "HSE06-D3(BJ)": 0.51, "ωB97M-V": 0.46, "spread": "0.12 eV (23%)"}, "vibrations": "calculated and estimated", "log10_prefactor_per_second_at_250_C": 13.1}, "other_reactions": [{"equation": "AcOH → OAc* + H*, by O–H scission", "r²SCAN+rVV10": {"reaction_energy_eV": -1.57}, "notes_on_the_results": {"doubts": ["No barrier was found.", "At 250 °C its product mostly falls back."]}}]}}, "inhibitor_layers": {"Ru(0001)": {"form": "a layer of C₂H₃O₂ from AcOH, held by O–Ru bonds (AcOH → C₂H₃O₂* + ½ H₂)", "molecules_in_the_cell": 12, "molecules_per_nm2": 7.6, "height_Å": 4.6, "bonds_to_the_face": {"O–Ru": {"for_each_molecule": 2.0, "mean_Å": 2.08}}, "share_of_the_face_hidden_from_above": 0.99, "widest_opening_from_above_Å": 0.4, "widest_opening_with_one_missing_Å": 2.1, "energy_of_adding_the_first_eV": {"r²SCAN+rVV10": -1.55, "rev-vdW-DF2": -1.35, "optB88-vdW": -1.44, "spread": "0.20 eV (13%)"}, "loss_by_heat": {"equation": "C₂H₃O₂* → C₂H₃O* + O*", "doubts": ["An acid's layer on a metal may also decompose by C–H scission, which wasn't searched, and so may go far sooner than this.", "Some of these results are doubtful; see the notes after them."], "reaction_energy_eV": {"r²SCAN+rVV10": 2.07, "rev-vdW-DF2": 2.01, "optB88-vdW": 2.04, "spread": "0.06 eV (3%)"}, "vibrations": "calculated and estimated", "log10_rate_of_crossing_its_top_per_molecule_per_second": {"r²SCAN+rVV10": [-19.1, -12.9, -8.7], "rev-vdW-DF2": [-18.3, -12.3, -8.2], "optB88-vdW": [-19.3, -13.0, -8.8], "spread": [1.0, 0.7, 0.6]}, "notes_on_the_results": {"doubts": ["By r²SCAN+rVV10 at 250 °C its product mostly falls back, so its rate of crossing is an upper limit on its decomposing by this path.", "In C₂H₃O₂* → C₂H₃O* + O* nothing was followed to the gas. Its products lie where the path ended, which may be far above their lowest places. So the molecule may decompose nearly as fast as it crosses that top."]}}, "loss_by_H₂O": {"equation": "C₂H₃O₂* + H₂O → AcOH + OH*", "doubts": ["Some of these results are doubtful; see the notes after them."], "note": "In r²SCAN+rVV10 its top is crossed far faster than this, and the rate is set by the escape of what leaves.", "reaction_energy_with_the_by_product_adsorbed_eV": {"r²SCAN+rVV10": 0.48, "rev-vdW-DF2": 0.65, "optB88-vdW": 0.63, "spread": "0.17 eV (35%)"}, "reaction_energy_with_the_by_product_in_the_gas_eV": {"r²SCAN+rVV10": 1.57, "rev-vdW-DF2": 1.38, "optB88-vdW": 1.5, "spread": "0.19 eV (12%)"}, "vibrations": "calculated", "log10_rate_per_molecule_per_second": {"r²SCAN+rVV10": [-10.6, -7.1, -4.7], "rev-vdW-DF2": [-8.4, -5.7, -4.3], "optB88-vdW": [-9.8, -6.5, -4.5], "spread": [2.2, 1.4, 0.4]}, "notes_on_the_results": {"doubts": ["This is of H₂O's binding. The face has rearranged under the bound molecule, in that 1 of its Ru–O bonds parted. The binding includes that, and no barrier to it was searched for."]}}}, "HfO₂": {"height_Å": 2.2, "bonds_to_the_face": {"C–Hf": {"for_each_molecule": 0.2, "mean_Å": 2.74}, "O–Hf": {"for_each_molecule": 2.4, "mean_Å": 2.26}}, "share_of_the_face_hidden_from_above": 0.95, "widest_opening_with_one_missing_Å": 1.4, "energy_of_adding_the_first_eV": {"r²SCAN+rVV10": -0.66, "rev-vdW-DF2": -0.55, "optB88-vdW": -0.63, "HSE06-D3(BJ)": -0.63, "ωB97M-V": -0.67, "spread": "0.12 eV (18%)"}, "loss_by_H₂O": {"equation": "C₂H₃O₂* + H₂O → AcOH + OH*", "doubts": ["Where a top has no imaginary vibration, its softest one is taken as the reaction's.", "Some of these results are doubtful; see the notes after them."], "reaction_energy_with_the_by_product_in_the_gas_eV": {"r²SCAN+rVV10": 0.88, "rev-vdW-DF2": 0.72, "optB88-vdW": 0.86, "ωB97M-V": 0.97}, "vibrations": "calculated", "log10_rate_per_molecule_per_second": {"r²SCAN+rVV10": [-5.6, -4.2, -3.2], "rev-vdW-DF2": [-6.4, -4.9, -3.8], "optB88-vdW": [-5.7, -4.3, -3.3], "HSE06-D3(BJ)": [-6.5, -5.0, -3.9], "ωB97M-V": [-6.0, -4.5, -3.5], "spread": [0.9, 0.7]}, "notes_on_the_results": {"doubts": ["Another proposed path, which might be lower, came to nothing in DFT.", "Its top has no imaginary vibration among the atoms that were moved, so it's very flat, or needs more of the face to move.", "The layer is crowded, in that its weakest molecule gains 0.8 eV less than a lone one in r²SCAN+rVV10. Any one molecule's loss can relieve that, so a fast loss may only thin the layer."]}}, "notes_on_the_results": {"doubts": ["At 200 °C, with the inhibitor at 100 Pa and what it gives off at 0.1 Pa, this layer's free energy is about 0.3 eV a cell above that of a layer of 7 molecules, by r²SCAN+rVV10 and a lone molecule's thermal terms. So it would fill only with more of the inhibitor, or less of that gas."]}}}, "precursor_on_a_full_layer": {"Ru(0001)": {"cell": "1.57 nm², with 184 atoms in the slab and its layer, 2×2 k-points and a cutoff of 540 eV", "whole_molecule": {"held_by": "no bond or hydrogen bond, going by distances", "shortest_distances_Å": {"its H to an inhibitor's H": 2.2}, "height_of_its_Hf_above_the_undisturbed_layer's_highest_heavy_atom_Å": 4.2, "bader_charge_of_the_bound_molecule_e": 0.0, "binding_energy_eV": {"r²SCAN+rVV10": -0.61, "rev-vdW-DF2": -0.49, "optB88-vdW": -0.8, "spread": "0.31 eV (51%)"}, "vibrations": "estimated", "desorption": {"log10_rate_constant_per_second": {"r²SCAN+rVV10": [12.8, "at once", "at once"], "rev-vdW-DF2": ["at once", "at once", "at once"], "optB88-vdW": [10.6, 12.2, "at once"]}}}}, "HfO₂": {"cell": "1.19 nm², with 145 atoms in the slab and its layer, 1×1 k-points and a cutoff of 540 eV", "not_searched": ["The layer leaves no site for exchange of its OMe with the face's O–H.", "The layer leaves no site for exchange of its Me with the face's O–H.", "The clean face's reaction Hf(MeCp)₂Me(OMe) → Hf(MeCp)₂(OMe)* + Me* wasn't searched here."], "whole_molecule": {"held_by": "no bond or hydrogen bond, going by distances", "shortest_distances_Å": {"its O to an inhibitor's H": 2.32}, "height_of_its_Hf_above_the_undisturbed_layer's_highest_heavy_atom_Å": 1.8, "bader_charge_of_the_bound_molecule_e": 0.02, "binding_energy_eV": {"r²SCAN+rVV10": -0.88, "rev-vdW-DF2": -0.78, "optB88-vdW": -1.15, "HSE06-D3(BJ)": -0.93, "ωB97M-V": -1.02, "spread": "0.37 eV (42%)"}, "vibrations": "estimated", "desorption": {"log10_prefactor_per_second_at_250_C": 18.8, "log10_rate_constant_per_second": {"r²SCAN+rVV10": [9.6, 11.4, 12.6], "rev-vdW-DF2": [10.8, 12.3, "at once"], "optB88-vdW": [6.4, 8.8, 10.4], "HSE06-D3(BJ)": [9.0, 10.9, 12.1], "ωB97M-V": [7.9, 10.0, 11.4], "spread": [4.4, 3.5, null]}}}, "fastest_reaction_by_r²SCAN+rVV10_at_250_C": {"equation": "[C₂H₃O₂]* + Hf(MeCp)₂Me(OMe) → Me* + [C₂H₃O₂]Hf(MeCp)₂(OMe)*, where the inhibitor's group is in square brackets", "doubts": ["Some of these results are doubtful; see the notes after them."], "sort": "an attack at the O that anchors the inhibitor, with a ligand going to the face's Hf", "lengths_at_its_top_Å": {"Hf–C, parting": 2.68, "Hf–O, forming": 2.4, "C–Hf, forming": 2.51}, "reaction_energy_eV": {"r²SCAN+rVV10": 0.88, "rev-vdW-DF2": 1.03, "optB88-vdW": 0.65, "HSE06-D3(BJ)": 0.89, "ωB97M-V": 0.68, "spread": "0.38 eV (43%)"}, "vibrations": "estimated", "log10_prefactor_per_second_at_250_C": 10.3, "notes_on_the_results": {"doubts": ["By r²SCAN+rVV10 at 250 °C its product mostly falls back, so its rate rests on the assumed further step, and would be higher if that is quicker.", "Other bonds changed too, or an inhibitor was pushed up, and the energies include that."]}}}}, "precursor_on_a_layer_with_one_molecule_missing": {"Ru(0001)": {"cell": "1.57 nm², with 177 atoms in the slab and its layer, 2×2 k-points and a cutoff of 540 eV", "whole_molecule": {"held_by": "no bond or hydrogen bond, going by distances", "shortest_distances_Å": {"its C to an inhibitor's H": 2.55}, "height_of_its_Hf_above_the_undisturbed_layer's_highest_heavy_atom_Å": 3.8, "bader_charge_of_the_bound_molecule_e": 0.01, "binding_energy_eV": {"r²SCAN+rVV10": -0.62, "rev-vdW-DF2": -0.51, "optB88-vdW": -0.82, "spread": "0.31 eV (50%)"}, "vibrations": "estimated", "desorption": {"log10_rate_constant_per_second": {"r²SCAN+rVV10": [12.7, "at once", "at once"], "rev-vdW-DF2": ["at once", "at once", "at once"], "optB88-vdW": [10.3, 12.0, 13.0]}}}, "fastest_reaction_by_r²SCAN+rVV10_at_250_C": {"equation": "Hf(MeCp)₂Me(OMe) → C₁₄H₁₉HfO* + H*, by C–H scission", "doubts": ["Some of these results are doubtful; see the notes after them."], "sort": "scission of one of its C–H bonds", "lengths_at_its_top_Å": {"C–H, parting": 1.9}, "reaction_energy_eV": {"r²SCAN+rVV10": 0.4, "rev-vdW-DF2": 0.68, "optB88-vdW": 0.41, "spread": "0.28 eV (70%)"}, "vibrations": "estimated", "log10_prefactor_per_second_at_250_C": 11.1, "notes_on_the_results": {"doubts": ["By r²SCAN+rVV10 at 250 °C its H could return within a second, so its rate holds only if that H is carried off.", "Its product has a HfC₁₄H₁₉O with no bond to the face or the layer. Whether that would stay wasn't calculated."]}}, "other_reactions": [{"equation": "[C₂H₃O₂]* + Hf(MeCp)₂Me(OMe) → Me* + [C₂H₃O₂]Hf(MeCp)₂(OMe)*, where the inhibitor's group is in square brackets", "doubts": ["Its way in between the inhibitors wasn't followed all the way from the gas, and may have a higher point.", "Some of these results are doubtful; see the notes after them."], "r²SCAN+rVV10": {"reaction_energy_eV": -1.25}, "notes_on_the_results": {"doubts": ["Its saddle wasn't followed down to the reactants and the products."]}}]}, "HfO₂": {"cell": "1.19 nm², with 140 atoms in the slab and its layer, 1×1 k-points and a cutoff of 540 eV", "not_searched": ["The clean face's reaction Hf(MeCp)₂Me(OMe) → Hf(MeCp)₂(OMe)* + Me* wasn't searched here."], "whole_molecule": {"held_by": "no bond or hydrogen bond, going by distances", "shortest_distances_Å": {"its O to an inhibitor's H": 2.37}, "height_of_its_Hf_above_the_undisturbed_layer's_highest_heavy_atom_Å": 2.1, "bader_charge_of_the_bound_molecule_e": 0.01, "binding_energy_eV": {"r²SCAN+rVV10": -0.75, "rev-vdW-DF2": -0.69, "optB88-vdW": -1.04, "HSE06-D3(BJ)": -0.84, "ωB97M-V": -0.88, "spread": "0.35 eV (47%)"}, "vibrations": "estimated", "desorption": {"log10_prefactor_per_second_at_250_C": 18.8, "log10_rate_constant_per_second": {"r²SCAN+rVV10": [11.2, 12.6, "at once"], "rev-vdW-DF2": [11.8, "at once", "at once"], "optB88-vdW": [7.7, 9.8, 11.2], "HSE06-D3(BJ)": [10.1, 11.8, 12.9], "ωB97M-V": [9.6, 11.4, 12.6], "spread": [4.1, null, null]}}}, "fastest_reaction_by_r²SCAN+rVV10_at_250_C": {"equation": "O–H* + Hf(MeCp)₂Me(OMe) → O–Hf(MeCp)₂Me* + MeOH", "doubts": ["Some of these results are doubtful; see the notes after them."], "sort": "exchange of its OMe with the face's O–H", "lengths_at_its_top_Å": {"O–H, parting": 1.26, "H–O, forming": 1.15, "Hf–O, forming": 2.24}, "reaction_energy_with_the_by_product_in_the_gas_eV": {"r²SCAN+rVV10": 0.22, "rev-vdW-DF2": 0.37, "optB88-vdW": -0.02, "HSE06-D3(BJ)": 0.19, "ωB97M-V": 0.02, "spread": "0.39 eV (177%)"}, "desorption_barrier_of_the_by_product_eV": "The products lie under 0.1 eV higher apart than where the path ended, which may be a strained state.", "vibrations": "calculated and estimated", "log10_prefactor_per_second_at_250_C": 10.8, "notes_on_the_results": {"doubts": ["Its saddle wasn't followed down to the reactants and the products.", "The search moved inhibitors by up to 2.2 Å across the face, and the energies include that. No barrier to those moves was calculated, so the layer may block more than this shows.", "The search drew one of the face's own O atoms 2.7 Å up, and the energies include that. No barrier to that was calculated.", "The search drew one of the face's own O atoms 2.9 Å up in the products, and the energies include that. No barrier to that was calculated.", "Other bonds changed too, or an inhibitor was pushed up, and the energies include that."]}}, "other_reactions": [{"equation": "O–H* + Hf(MeCp)₂Me(OMe) → O–Hf(MeCp)₂(OMe)* + CH₄", "doubts": ["Some of these results are doubtful; see the notes after them."], "r²SCAN+rVV10": {"reaction_energy_with_the_by_product_in_the_gas_eV": -1.33}, "notes_on_the_results": {"doubts": ["Its saddle wasn't followed down to the reactants and the products.", "The search moved inhibitors by up to 2.0 Å across the face, and the energies include that. No barrier to those moves was calculated, so the layer may block more than this shows.", "The search drew one of the face's own O atoms 2.6 Å up, and the energies include that. No barrier to that was calculated.", "The search drew one of the face's own O atoms 2.8 Å up in the products, and the energies include that. No barrier to that was calculated.", "Other bonds changed too, or an inhibitor was pushed up, and the energies include that."]}}, {"equation": "[C₂H₃O₂]* + Hf(MeCp)₂Me(OMe) → Me* + [C₂H₃O₂]Hf(MeCp)₂(OMe)*, where the inhibitor's group is in square brackets", "doubts": ["Some of these results are doubtful; see the notes after them."], "r²SCAN+rVV10": {"reaction_energy_eV": 0.49}, "notes_on_the_results": {"doubts": ["At 250 °C its product mostly falls back.", "Other bonds changed too, or an inhibitor was pushed up, and the energies include that."]}}]}}, "comparison": {"about": "These are calculated steps on ideal slabs, and no forecast of whether or where a film grows, even where the methods agree. A rule that we built on such steps called 22 of 50 published cases of selective deposition rightly (44%), where always saying “no selectivity” gets 25. What follows comes from the same states as the rates above. The precursor's uptake is how often an empty site gains it for at least a second. Where the bound molecule stays that long, every collision is assumed to count, less any that a calculated saddle before that state turns back. Otherwise it's the collisions times the chance of its likeliest reaction that leaves its central atom there. It has a range where a product can fall back or carry that atom off, or where the whole molecule, if it ignored its neighbours, would fill most sites but leaves within a second, as the further step that uses that state up takes a second or no time. Where r²SCAN+rVV10 has a by-product leave within that second, its calculated exit is the further step, and gives no range. By our own criterion the inhibitor stays where a lone molecule takes the layer's form within 100 s at 100 Pa, and then can't return to the gas within a second. A form that loses an H to a metal, or an acidic one to a bare metallic nitride's N or a metal's adsorbed O (whose hop to the metal is assumed), stays instead unless it's over 0.2 eV uphill in free energy, with that H adsorbed or gone as H₂ at 0.1 Pa, and always where we lack the H's energy. The layer is then taken to be complete, unless heat removes one of its molecules, or takes one over the top of a scission on a metal (other than a β hydrogen's), within a second, which may only thin it, and the precursor then has no rate. Nor has it where a form that wouldn't last crosses such a top, or loses one of two fragments other than H, sooner than it returns to the gas. Otherwise, where no form stays the surface is taken to be clean, though a few molecules may still break there, and where only another form does, whose layer wasn't calculated, the precursor has no rate. A layer is full by our own cut-off on what a further molecule gains, and a missing molecule's site is as it was before the inhibitor came. Further bonds, cross-links and reactions of a molecule's leftover ligands are left out, and only a few sorts of loss were searched. A form that has given off a by-product is assumed not to return, though on a hydroxylated oxide it might, by taking a neighbouring OH's proton.", "the_inhibitor's_fate": {"Ru(0001)": {"note": "These leave out a possible way of decomposing, which wasn't searched.", "r²SCAN+rVV10": ["stays", "stays", "stays"], "rev-vdW-DF2": ["stays", "stays", "stays"], "optB88-vdW": ["stays", "stays", "stays"]}, "HfO₂": {"note": "These leave out its decomposition, which has no calculated rate.", "r²SCAN+rVV10": ["stays but may not fill its layer", "stays but may not fill its layer", "stays but may not fill its layer"], "rev-vdW-DF2": ["stays but may not fill its layer", "stays but may not fill its layer", "stays but may not fill its layer"], "optB88-vdW": ["stays", "stays", "stays"], "HSE06-D3(BJ)": ["stays but may not fill its layer", "stays but may not fill its layer", "stays but may not fill its layer"], "ωB97M-V": ["stays but may not fill its layer", "stays but may not fill its layer", "stays"]}}, "log10_of_the_precursor's_uptake_on_Ru(0001)_over_that_on_HfO₂": {"without the inhibitor": {"r²SCAN+rVV10": ["0.0 to 1.3", 2.6, 3.3], "rev-vdW-DF2": [3.9, 4.4, 4.9], "optB88-vdW": ["0.0 to 1.1", "0.0 to 2.1", 2.8], "spread": [3.9, 4.4, 2.1]}}, "at_250_C": {"the inhibitor": "By r²SCAN+rVV10, on Ru(0001) the inhibitor stays, and on HfO₂ it stays but may not fill its layer. On Ru(0001) the layer may decompose far sooner than calculated, by a scission that wasn't searched. On HfO₂ the full layer's free energy is about 0.3 eV a cell above that of 7 of its 8 molecules, with its by-product at 0.1 Pa, so it may not fill. On HfO₂ no rate is given for the layer's loss by heat. The film's own surface is like HfO₂, so in this model further doses of the inhibitor would fare on the film as they do there.", "without the inhibitor": "By r²SCAN+rVV10, on Ru(0001) the precursor binds by 2.5 eV and stays, and is assumed to be taken up at every collision, which is an upper limit, as any barrier on its way in is left out. On Ru(0001) its bound state already has a bond far longer than in the gas, and so is partly reacted. On HfO₂ the precursor is taken up by reacting (O–H* + Hf(MeCp)₂Me(OMe) → O–Hf(MeCp)₂Me* + MeOH), at about 10^1 s⁻¹. On HfO₂ that reaction may have an easier way than the one that is given, so the rate may be too low. Its calculated uptake is at least tenfold faster on Ru(0001) by r²SCAN+rVV10 and rev-vdW-DF2, but left undecided between the two by optB88-vdW. It's over 1 s⁻¹ on both by r²SCAN+rVV10 and optB88-vdW."}}, "run_times": {"about": "Measured hours of all the calculations that this pair draws on, most of which other records share. A card is a GPU.", "programs": ["dft", "dft", "PET-MAD-S 1.6.0", "dft-python", "simple-dftd3 1.7"], "r²SCAN+rVV10": {"core_hours": 2212.27}, "rev-vdW-DF2": {"core_hours": 269.64}, "optB88-vdW": {"core_hours": 280.86}, "HSE06-D3(BJ)": {"core_hours": 73.64, "card_hours": 0.24}, "ωB97M-V": {"core_hours": 224.46, "card_hours": 0.54}, "searches, and other runs": {"core_hours": 879.1, "card_hours": 0.38}}}